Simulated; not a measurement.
{"formula": "Cd3As2", "space_group": "P4_2/nmc", "property": "relaxed structure and formation energy", "method": {"name": "r²SCAN+rVV10", "program": "dft"}, "notes": ["A learned potential took the relaxation's first steps, and DFT finished it. No distortion of lower symmetry was looked for, except any that an order of spins or orbitals brings, so the crystal may be unstable against one.", "The hull is built from a list of measured and predicted phases of these elements, in the same method. Most of those were relaxed by a learned potential and then loosely by DFT, which in a few left the potential's cell as it was.", "A label such as Cd1 counts that element's sites, in the structure's order.", "The formation energy is relative to hcp Cd and grey As."], "caution": "Some of these results are doubtful; see the notes after them.", "structure": {"origin_choice": 2, "cell": {"a": 8.999, "c": 12.628}, "sites": [["Cd", "8g", 0.25, 0.0336, 0.1299], ["Cd", "8g", 0.25, 0.508, 0.397], ["Cd", "8g", 0.25, 0.529, 0.8526], ["As", "4c", 0.75, 0.25, 0.0089], ["As", "4d", 0.25, 0.25, 0.4903], ["As", "8f", 0.0074, 0.9926, 0.25]], "relaxed_in": "r²SCAN+rVV10", "before_relaxation": {"source": "a calculated one from the Materials Project", "space_group": "P4_2/nmc", "origin_choice": 2, "cell": {"a": 9.059, "c": 12.732}, "sites": [["Cd", "8g", 0.25, 0.0358, 0.131], ["Cd", "8g", 0.25, 0.507, 0.397], ["Cd", "8g", 0.25, 0.5318, 0.8529], ["As", "4c", 0.75, 0.25, 0.007], ["As", "4d", 0.25, 0.25, 0.4903], ["As", "8f", 0.0067, 0.9933, 0.25]]}}, "values": {"formation_energy_eV_per_atom": -0.151, "energy_above_hull_meV_per_atom": 0, "cohesive_energy_eV_per_atom": 2.17, "band_gap_eV": 0.0, "states_at_fermi_level_per_eV_per_atom": 0.003, "unenhanced_sommerfeld_coefficient_mJ_per_K2_per_mol_of_atoms": 0.008, "density_g_per_cm3": 6.33, "volume_Å3_per_atom": 25.56, "magnetic_order": "none", "dimensions_of_bonding": 3, "is_polar": false, "nearest_neighbours_Å": {"Cd–As": 2.6}, "neighbours": {"Cd1": "4 As (1 at 2.63, 2 at 2.68 and 1 at 3.10 Å) and 3 Cd (2 at 3.37 and 1 at 3.39 Å) [CdAs₄ tetrahedron, uneven bonds, angles 102 to 119°]", "Cd2": "4 As (2 at 2.60 and 2 at 2.87 Å) and 5 Cd (2 at 3.37, 1 at 3.39 and 2 at 3.46 Å) [CdAs₄ tetrahedron, uneven bonds, angles 99 to 120°]", "Cd3": "4 As (1 at 2.65, 2 at 2.67 and 1 at 3.05 Å) [CdAs₄ tetrahedron, uneven bonds, angles 100 to 120°]", "As1": "6 Cd (2 at 2.60, 2 at 2.65 and 2 at 3.10 Å)", "As2": "6 Cd (2 at 2.60, 2 at 2.63 and 2 at 3.05 Å)", "As3": "6 Cd (2 at 2.67, 2 at 2.68 and 2 at 2.87 Å)"}, "lowest_mixture_of_other_formulas": [{"formula": "CdAs", "space_group": "Pbca", "share_of_atoms": 0.8, "formation_energy_eV_per_atom": -0.146, "structure_is_from": "the Materials Project"}, {"formula": "Cd", "share_of_atoms": 0.2}], "energy_above_that_mixture_meV_per_atom": -34}, "measured": ["Measured: density 6.25 g/cm³ (D5_9).", "Measured on Cd3As2 (I41/acd): formation enthalpy -42 kJ/mol, or -0.087 eV per atom (give or take 0.017, by solution calorimetry).", "Measured on Cd3As2 (tetragonal, I41/acd): formation enthalpy -0.08673 eV/atom (298 K).", "Measured on Cd3As2 (tetragonal, I41/acd): formation enthalpy -9.1 kcal/mol (298 K).", "Measured on Cd3As2 (I41/acd): optical gap 0.2 eV (5 K, infrared reflectivity).", "Measured on Cd3As2 (I41/acd): optical gap 0.08 eV (5 K, infrared reflectivity).", "Measured on Cd3As2 (I41/acd): volume 25.36 Å³/atom (100 K, diffraction)."], "notes_on_the_results": {"notes": ["The states at the Fermi level are averaged over about 0.1 eV. The mesh of k-points doesn't resolve so few, so they and the Sommerfeld coefficient are only rough.", "Through its 4 As, Cd1 shares edges with 4 Cd, and corners with 12 Cd (Cd–As–Cd 96 to 173°). Through its 4 As, Cd2 shares edges with 5 Cd, and corners with 10 Cd (Cd–As–Cd 108 to 167°). Through its 4 As, Cd3 shares edges with 3 Cd, and corners with 14 Cd (Cd–As–Cd 91 to 173°).", "Another structure of this formula, a measured one (COD 4337945) in space group I4_1/acd, lies 1 meV per atom below the crystal, which counts as a tie, and has nearly the same volume.", "The relaxed crystal is itself among the listed phases, one from the Materials Project, and the Materials Project or the COD lists a sample in its space group.", "No lower state came from starting with parallel spins.", "Any gap is under 0.05 eV, as the valence and conduction bands touch or nearly do. They are at most 0.01 eV apart.", "Its bands, in r²SCAN+rVV10, touch or overlap only slightly, and that functional can close a real gap."], "on_the_method": {"known_error": "On compounds with a large volume per atom in our tests, it missed measured formation enthalpies by 0.06 eV per atom and volumes by 1.7% on average. Its competing phases and elements may have used any of our builds. Put on one zero, their energies agreed within 0.13 meV per atom in nine of ten, but about one magnetic run in fifty ended in another state."}}, "run_times": {"relaxation_and_ground_state": ["The learned potential PET-MAD, first guess at the structure, which DFT may not use (40 atoms): 14 s on 4 vCPUs (Intel Xeon).", "r²SCAN+rVV10 single point, 4 runs (40 atoms): from 39 s (8 k-points, spin-polarised) to 2.8 min (36 k-points, light settings) on 4 vCPUs, summing to 6.0 min.", "r²SCAN+rVV10 single point (40 atoms, 36 k-points, spin-polarised, light settings): 4 s on one H100 GPU.", "r²SCAN+rVV10 relaxation (40 atoms, 36 k-points, 5 steps): 28 s on 16 vCPUs (AMD EPYC).", "r²SCAN+rVV10 single point with band energies (40 atoms, 54 k-points, bands at 45 k-points): 5 s on one H100 GPU.", "r²SCAN+rVV10 single point with band energies (40 atoms, 54 k-points, bands at 4 k-points): 4.7 min on 4 vCPUs (AMD EPYC 7R43).", "Together these used 51 vCPU-minutes and 9 s of an H100."]}}